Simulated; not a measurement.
{"formula": "C16H8F4N2S2", "space_group": "P2_1/c", "property": "point defect", "of": {"defect": "Cl on F's site", "site": ["F", "4e", 0.1747, 0.0522, 0.1117]}, "method": {"name": "r²SCAN+rVV10 supercell at one k-point, searched from several starting structures in PBEsol, corrected for its size, and set against HSE06's band edges", "program": "VASP 6.6.1, with our DFT code for the band edges and the permittivity, and pydefect 0.10.1 for the correction"}, "notes": ["Charges from +2 to −2 were calculated, in a supercell of 128 atoms whose images lie 9.3 Å apart. There, at one mean-value k-point, away from Γ, VASP relaxed 15 defect structures with PBEsol, and then, with r²SCAN+rVV10, the best at each charge that the defect held. A relaxation stops, often at its first step in the second functional, once it is predicted to gain under 4 meV more in the first or 8 meV in the second, and that gain is counted. One that runs out of steps may have up to 50 meV left. The size correction (after Kumagai and Oba) uses a static permittivity of 3.2 to 3.7 by axis. Of two sites it is on the one that is lowest at a charge of 0, by 0.03 eV in PBEsol. Its other charges were started only there, and on another site its levels may differ.", "An electron that might trap itself beside it wasn't sought. Only the nearest neighbours are listed, so longer bonds may be left out. HSE06 often makes so wide a gap too narrow, by a few tenths of an eV or, in the widest, by over 2 eV, so levels may lie further from one edge or both than is given, and one just inside the true gap may be missed. The edges' error also passes into the formation energies of charged states, and of those with a shallow or localised carrier.", "The remaining notes are on the crystal's structure and ground state.", "In a crystal of molecules, the gap in r²SCAN+rVV10 was typically 35 to 45% narrower than by G₀W₀ in our tests."], "caution": "Some of these results are doubtful; see the notes after them.", "structure": {"cell": {"a": 5.6, "b": 7.469, "c": 16.938, "beta": 92.32}, "sites": [["C", "4e", 0.0177, 0.0283, 0.3448], ["C", "4e", 0.0308, 0.0474, 0.7287], ["C", "4e", 0.1619, 0.6306, 0.1224], ["C", "4e", 0.2504, 0.0145, 0.7674], ["C", "4e", 0.3259, 0.6333, 0.5126], ["C", "4e", 0.3352, 0.0234, 0.057], ["C", "4e", 0.4118, 0.5953, 0.2305], ["C", "4e", 0.495, 0.6538, 0.4552], ["H", "4e", 0.1026, 0.6293, 0.7442], ["H", "4e", 0.1883, 0.01, 0.3761], ["H", "4e", 0.2959, 0.0734, 0.8245], ["H", "4e", 0.4173, 0.1289, 0.2407], ["N", "4e", 0.3707, 0.6665, 0.1586], ["S", "4e", 0.1014, 0.7069, 0.0242], ["F", "4e", 0.1747, 0.0522, 0.1117], ["F", "4e", 0.5, 0.6978, 0.9114]], "relaxed_in": "r²SCAN+rVV10", "starting_structure": "a measured one from the Crystallography Open Database"}, "values": {"host_band_gap_eV": 3.81, "stable_charges": [0], "transition_levels": [], "formation_energy_with_fermi_level_at_valence_band_top_eV": {"0": 0.26}, "formation_energy_with_fermi_level_in_mid_gap_eV": 0.26, "growth_for_these_energies": {"chemical_potentials_from_elements_at_0_K_eV": {"Cl": -1.2, "F": -2.61}, "in_equilibrium_with": ["the phases into which the crystal would decompose, in its place", "Cl₂ gas at 1000 K and 1 bar", "solid NH₄(HF)₃F from the Materials Project", "solid NH₄HF₂ from the Materials Project"]}}, "ground_state": {"method": "r²SCAN+rVV10", "program": "our DFT code", "energy_above_hull_meV_per_atom": 362, "magnetic_order": "none"}, "notes_on_the_results": {"notes": ["Aligned by the mean electrostatic potential, HSE06's valence-band top lies 0.39 eV below r²SCAN+rVV10's, and its conduction-band bottom 0.34 eV above r²SCAN+rVV10's, whose gap is 3.07 eV with the supercell's settings. Unless it is said below, a deep level stays put while those edges move, so its depth changes by that edge's shift.", "The defect is neutral at every Fermi level, with no level in the gap.", "At a charge of 0, it has 1 C at 1.70 Å, where F had 1 C at 1.33 Å, and lies 0.3 Å off the site.", "By these energies the crystal can't form from F₂, H₂ and N₂ at 1000 K and 1 bar (−1.09 eV for F, −0.71 eV for H and −1.03 eV for N), so, of the growths that its competing phases allow, the one that needs the least of those gases is taken, whether or not it is the best. These energies put the crystal 361 meV per atom above its competing phases of other formulas, so it is taken as level with them, which narrows the chemical potentials' range or fixes them.", "No growth is in equilibrium with so unstable a crystal. Its own atoms' chemical potentials are on average 0.36 eV higher than those that are used, and one element's may be many times that, which would shift the formation energies, but not the levels.", "The remaining notes are on the crystal's structure and ground state.", "Its volume ends 7% smaller than in the measured structure from which it began. The calculation leaves out thermal and zero-point expansion."], "on_the_method": {"known_error": "This sort of defect wasn't checked systematically, but donors' levels deeper than 0.1 eV were 0.4 eV from measured ones on average, and anion vacancies' 0.6 eV; formation energies were 0.5 eV off for Schottky and Frenkel pairs, nearly all in halides, and a like calculation of neutral oxygen vacancies was 0.8 eV off."}}, "run_times": {"this_property": ["Our DFT code, r²SCAN single point, 2 runs (64 atoms): 9 s (12 k-points) and 23 s (70 k-points) on 16 vCPUs (Intel Xeon).", "Our DFT code, r²SCAN single point with band energies, 4 runs (64 atoms): from 18 s (30 k-points, bands at 4 k-points) to 41 s (12 k-points, bands at 57 k-points) on 16 vCPUs (Intel Xeon), summing to 1.8 min.", "Our DFT code, HSE06 single point with band energies (64 atoms, 8 k-points, bands at 2 k-points): 2.0 min on 32 vCPUs (Intel Xeon).", "Our DFT code, r²SCAN DFPT Γ-point phonons, permittivity and Born charges with their ground state (64 atoms, 12 k-points, further k-points of its own for the field's response): 4.2 min on 16 vCPUs (Intel Xeon).", "pydefect, finite-size charge corrections, 12 runs: 3 to 7 s each on 4 vCPUs (Intel Xeon), summing to 47 s.", "Its runs, timed or not, include those on the perfect crystal, and any on an element, but not those behind its hull of competing phases."]}}